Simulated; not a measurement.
{"material": "Sr(111) on Ti₂N(110) (anti-rutile structure)", "family": "metal films on conducting carbides and nitrides", "design": {"metal": "Sr(111)", "substrate": "Ti2N(110)"}, "interface": "Sr(111) on Ti₂N(110) (anti-rutile structure)", "metal_structure": "fcc", "model": "A clean film on a clean face, at 0 K. It is strained to a common cell with at least six of its atoms to a layer, and never to a smaller one or a multiple of that, even where the two lattices match, so it usually meets the face at many different sites. The work of adhesion is the work to part them, or twice the metal's surface energy if that is less. The contact angle follows from it by the Young–Dupré equation.", "method": "r²SCAN+rVV10 with PAW at 450 eV, in the DFT code. The learned potential PET-MAD searched for the face's reconstruction and the film's placing, and DFT relaxed the lowest that it found, with the ceramic's lower half held and the film's outer layers rigid. There is no dipole correction. Each material's crystal and surface energy, and an insulator's band edges, were calculated once beforehand, and aren't among this design's timed runs.", "check_against_measurements": {"summary": "The work of adhesion was compared with published wetting, mostly read at second hand (Samsonov 1980, Xiao 1996, Nicholas 1998, Frage 2002, and others). Nearly all is of liquid drops, whose works were divided by 0.78, the median ratio of the liquids' measured tensions to the calculated surface energies. Only six pairs on these crystals were scored, too few for a verdict. Changes between Ag, Cu, Co and Ni on TiN were 0.89 J/m² off, against 1.68 for predicting none. The one change of substrate was 2.7 J/m² off, against a single doubtful angle for Co on ZrN, so the least change is supported only for a change of metal. On TiN and TiC, Ag, Cu, Co and Sn came out 0.5 to 1.2 J/m² too high. Pairs that reacted in the laboratory or were disputed were left out, though some are allowed here, such as Co on TiC. The angle was not scored, and the height is unchecked. Those six are all on the rock salt structure. Two that were found later, Cu on Mo₂C and Ag on Ti₂SnC, were missed by 0.1 and 0.2 J/m². The second was calculated to wet fully, so its value is just twice silver's surface energy. The other structures are unchecked, as are films of Sb, Bi and compounds.", "properties": {"work of adhesion": {"bar": "missed, with an error in a change of 1.30 J/m² where at most 0.45 was allowed, on 4 independent changes where 8 were needed", "least_change_taken_as_resolved": "1.5 J/m²"}}}, "work_of_adhesion_J_per_m2": 0.86, "work_to_part_J_per_m2": 1.62, "work_to_part_before_sides_relax_J_per_m2": 1.86, "work_to_part_by_PET_MAD_J_per_m2": 1.29, "given_back_as_sides_relax_J_per_m2": {"film": 0.19, "ceramic": 0.04}, "contact_angle_degrees": 0, "metal_surface_energy_J_per_m2": 0.43, "ceramic_surface_energy_mean_of_both_faces_J_per_m2": 2.87, "first_layer_above_highest_ceramic_atom_angstrom": 2.29, "first_layer_to_nearest_ceramic_atom": {"Sr–Ti": {"least_angstrom": 3.15, "mean_angstrom": 3.28, "film_atoms": 8, "film_atoms_near_the_least": 8, "near_means_within_angstrom": 0.35}, "Sr–N": {"least_angstrom": 2.79, "mean_angstrom": 3.75, "film_atoms": 8, "film_atoms_near_the_least": 3, "near_means_within_angstrom": 0.35}}, "in_the_top_angstrom_of_a_cell_of_the_bare_face": "1 Ti", "area_angstrom2": 126.1, "film_principal_strains": [0.0242, -0.0337], "angle_as_laid_between_film_shortest_in_plane_bond_and_face_shortest_repeat_degrees": 24.8, "k_mesh": [4, 2, 1], "crystals": ["Ti₂N is indexed in P42/mnm, with a = 4.925 Å, c = 3.019 Å, as DFT relaxed it. It started from the Crystallography Open Database's entry 1100031, which PET-MAD relaxed first."], "structure_relaxed_by_PET_MAD": {"cell_angstrom": [[-6.965, 3.019, 0.0], [-6.965, -15.093, 0.0], [0.0, 0.0, 33.739]], "elements": ["Ti", "Ti", "Ti", "Ti", "Ti", "Ti", "N", "N", "N", "N", "N", "N", "Ti", "Ti", "Ti", "Ti", "Ti", "Ti", "Ti", "Ti", "Ti", "Ti", "Ti", "Ti", "N", "N", "N", "N", "N", "N", "Ti", "Ti", "Ti", "Ti", "Ti", "Ti", "Ti", "Ti", "Ti", "Ti", "Ti", "Ti", "Ti", "Ti", "Ti", "Ti", "Ti", "Ti", "Ti", "Ti", "Ti", "Ti", "Ti", "Ti", "N", "N", "N", "N", "N", "N", "N", "N", "N", "N", "N", "N", "Ti", "Ti", "Ti", "Ti", "Ti", "Ti", "Ti", "Ti", "Ti", "Ti", "Ti", "Ti", "N", "N", "N", "N", "N", "N", "Ti", "Ti", "Ti", "Ti", "Ti", "Ti", "Ti", "Ti", "Ti", "Ti", "Ti", "Ti", "N", "N", "N", "N", "N", "N", "Ti", "Ti", "Ti", "Ti", "Ti", "Ti", "Sr", "Sr", "Sr", "Sr", "Sr", "Sr", "Sr", "Sr", "Sr", "Sr", "Sr", "Sr", "Sr", "Sr", "Sr", "Sr", "Sr", "Sr", "Sr", "Sr", "Sr", "Sr", "Sr", "Sr", "Sr", "Sr", "Sr", "Sr", "Sr", "Sr", "Sr", "Sr"], "positions_angstrom": [[-10.447, -12.077, 5.5], [-10.447, -9.058, 5.5], [-10.447, -6.04, 5.5], [-3.482, -6.04, 5.5], [-3.482, -0.002, 5.5], [-3.482, -3.021, 5.5], [-10.449, -10.567, 6.791], [-10.449, -7.548, 6.791], [-3.484, -7.548, 6.791], [-3.484, -4.53, 6.791], [-3.484, 1.507, 6.791], [-3.484, -1.511, 6.791], [-12.555, -10.567, 6.793], [-5.59, -10.567, 6.793], [-5.59, -7.548, 6.793], [-5.59, -4.53, 6.793], [-5.59, 1.507, 6.793], [-5.59, -1.511, 6.793], [-8.343, -10.567, 6.791], [-8.343, -7.548, 6.791], [-8.343, -4.53, 6.791], [-8.343, -1.511, 6.791], [-8.343, -13.585, 6.791], [-1.378, -1.511, 6.791], [-6.966, -12.076, 6.722], [-6.966, -9.058, 6.722], [-6.966, -6.039, 6.722], [-6.966, -3.02, 6.722], [-0.001, -0.002, 6.722], [-6.966, -0.002, 6.722], [-10.448, -12.076, 8.202], [-10.448, -9.057, 8.202], [-10.448, -6.038, 8.202], [-3.483, -6.038, 8.202], [-3.483, -0.001, 8.202], [-3.483, -3.02, 8.202], [-6.966, -12.075, 8.864], [-6.966, -9.056, 8.864], [-6.966, -6.037, 8.864], [-6.966, -3.019, 8.864], [-0.001, -0.0, 8.864], [-6.966, -0.0, 8.864], [-9.032, -10.565, 10.272], [-9.032, -7.546, 10.272], [-9.032, -4.528, 10.272], [-9.032, -1.509, 10.272], [-9.032, -13.584, 10.272], [-2.067, -1.509, 10.272], [-11.863, -10.565, 10.272], [-4.898, -10.565, 10.272], [-4.898, -7.546, 10.272], [-4.898, -4.528, 10.272], [-4.898, 1.509, 10.272], [-4.898, -1.509, 10.272], [-6.965, -10.565, 10.272], [-6.965, -7.546, 10.272], [-6.965, -4.528, 10.272], [-6.965, -1.509, 10.272], [-6.965, -13.584, 10.272], [-6.965, 1.509, 10.272], [-10.447, -12.074, 10.272], [-10.447, -9.056, 10.272], [-10.447, -6.037, 10.272], [-3.482, -6.037, 10.272], [-3.482, -0.0, 10.272], [-3.482, -3.019, 10.272], [-6.964, -12.07, 11.673], [-6.961, -9.058, 11.674], [-6.969, -6.035, 11.691], [-6.96, -3.023, 11.682], [0.003, -0.0, 11.688], [-6.952, 0.002, 11.699], [-10.45, -12.087, 12.35], [-10.45, -9.049, 12.35], [-10.443, -6.046, 12.354], [-3.482, -6.043, 12.342], [-3.494, 0.006, 12.346], [-3.492, -3.017, 12.336], [-10.454, -10.578, 13.782], [-10.455, -7.542, 13.815], [-10.445, -4.529, 13.787], [-3.494, -4.521, 13.758], [-3.494, 1.502, 13.802], [-3.487, -1.507, 13.759], [-12.535, -10.549, 13.646], [-5.591, -10.565, 13.775], [-5.572, -7.56, 13.658], [-5.592, -4.532, 13.762], [-5.593, 1.511, 13.779], [-5.59, -1.52, 13.758], [-8.361, -10.566, 13.709], [-8.36, -7.562, 13.691], [-8.349, -4.533, 13.778], [-8.36, -1.523, 13.692], [-8.356, -13.571, 13.707], [-1.384, -1.493, 13.721], [-6.966, -12.074, 13.809], [-6.968, -9.056, 13.811], [-6.969, -6.06, 13.857], [-6.971, -3.021, 13.802], [-6.961, 3.043, 13.848], [-6.972, -0.009, 13.87], [-10.466, -12.087, 15.126], [-10.461, -9.08, 15.106], [-10.44, -6.01, 15.128], [-3.554, -6.004, 15.084], [-3.469, -0.038, 15.097], [-3.412, -3.013, 15.08], [-17.46, -11.2, 18.136], [-13.561, -11.291, 16.638], [-19.0, -15.336, 17.732], [-14.373, -15.177, 16.705], [-20.768, -18.88, 16.657], [-16.371, -18.768, 17.948], [-22.245, -22.692, 17.347], [-18.228, -22.602, 18.018], [-12.686, -13.802, 21.297], [-15.045, -10.351, 21.204], [-14.288, -17.541, 21.253], [-16.878, -14.18, 21.151], [-16.018, -21.353, 21.27], [-18.733, -17.965, 21.212], [-17.781, -25.244, 21.125], [-20.443, -21.686, 21.27], [-14.783, -12.924, 24.737], [-10.43, -12.547, 24.737], [-16.524, -16.697, 24.737], [-12.171, -16.32, 24.737], [-18.265, -20.47, 24.737], [-13.912, -20.093, 24.737], [-20.007, -24.244, 24.737], [-15.654, -23.866, 24.737], [-17.105, -11.918, 28.239], [-12.752, -11.541, 28.239], [-18.846, -15.691, 28.239], [-14.493, -15.314, 28.239], [-20.587, -19.464, 28.239], [-16.234, -19.087, 28.239], [-22.328, -23.238, 28.239], [-17.975, -22.86, 28.239]]}, "structure_relaxed_by_DFT": {"cell_angstrom": [[-6.965, 3.019, 0.0], [-6.965, -15.093, 0.0], [0.0, 0.0, 33.739]], "elements": ["Ti", "Ti", "Ti", "Ti", "Ti", "Ti", "N", "N", "N", "N", "N", "N", "Ti", "Ti", "Ti", "Ti", "Ti", "Ti", "Ti", "Ti", "Ti", "Ti", "Ti", "Ti", "N", "N", "N", "N", "N", "N", "Ti", "Ti", "Ti", "Ti", "Ti", "Ti", "Ti", "Ti", "Ti", "Ti", "Ti", "Ti", "Ti", "Ti", "Ti", "Ti", "Ti", "Ti", "Ti", "Ti", "Ti", "Ti", "Ti", "Ti", "N", "N", "N", "N", "N", "N", "N", "N", "N", "N", "N", "N", "Ti", "Ti", "Ti", "Ti", "Ti", "Ti", "Ti", "Ti", "Ti", "Ti", "Ti", "Ti", "N", "N", "N", "N", "N", "N", "Ti", "Ti", "Ti", "Ti", "Ti", "Ti", "Ti", "Ti", "Ti", "Ti", "Ti", "Ti", "N", "N", "N", "N", "N", "N", "Ti", "Ti", "Ti", "Ti", "Ti", "Ti", "Sr", "Sr", "Sr", "Sr", "Sr", "Sr", "Sr", "Sr", "Sr", "Sr", "Sr", "Sr", "Sr", "Sr", "Sr", "Sr", "Sr", "Sr", "Sr", "Sr", "Sr", "Sr", "Sr", "Sr", "Sr", "Sr", "Sr", "Sr", "Sr", "Sr", "Sr", "Sr"], "positions_angstrom": [[-10.447, -12.077, 5.5], [-10.447, -9.058, 5.5], [-10.447, -6.04, 5.5], [-3.482, -6.04, 5.5], [-3.482, -0.002, 5.5], [-3.482, -3.021, 5.5], [-10.449, -10.567, 6.791], [-10.449, -7.548, 6.791], [-3.484, -7.548, 6.791], [-3.484, -4.53, 6.791], [-3.484, 1.507, 6.791], [-3.484, -1.511, 6.791], [-12.555, -10.567, 6.793], [-5.59, -10.567, 6.793], [-5.59, -7.548, 6.793], [-5.59, -4.53, 6.793], [-5.59, 1.507, 6.793], [-5.59, -1.511, 6.793], [-8.343, -10.567, 6.791], [-8.343, -7.548, 6.791], [-8.343, -4.53, 6.791], [-8.343, -1.511, 6.791], [-8.343, -13.585, 6.791], [-1.378, -1.511, 6.791], [-6.966, -12.076, 6.722], [-6.966, -9.058, 6.722], [-6.966, -6.039, 6.722], [-6.966, -3.02, 6.722], [-0.001, -0.002, 6.722], [-6.966, -0.002, 6.722], [-10.448, -12.076, 8.202], [-10.448, -9.057, 8.202], [-10.448, -6.038, 8.202], [-3.483, -6.038, 8.202], [-3.483, -0.001, 8.202], [-3.483, -3.02, 8.202], [-6.966, -12.075, 8.864], [-6.966, -9.056, 8.864], [-6.966, -6.037, 8.864], [-6.966, -3.019, 8.864], [-0.001, -0.0, 8.864], [-6.966, -0.0, 8.864], [-9.032, -10.565, 10.272], [-9.032, -7.546, 10.272], [-9.032, -4.528, 10.272], [-9.032, -1.509, 10.272], [-9.032, -13.584, 10.272], [-2.067, -1.509, 10.272], [-11.863, -10.565, 10.272], [-4.898, -10.565, 10.272], [-4.898, -7.546, 10.272], [-4.898, -4.528, 10.272], [-4.898, 1.509, 10.272], [-4.898, -1.509, 10.272], [-6.965, -10.565, 10.272], [-6.965, -7.546, 10.272], [-6.965, -4.528, 10.272], [-6.965, -1.509, 10.272], [-6.965, -13.584, 10.272], [-6.965, 1.509, 10.272], [-10.447, -12.074, 10.272], [-10.447, -9.056, 10.272], [-10.447, -6.037, 10.272], [-3.482, -6.037, 10.272], [-3.482, 0.0, 10.272], [-3.482, -3.019, 10.272], [-6.967, -12.073, 11.67], [-6.962, -9.054, 11.672], [-6.97, -6.038, 11.692], [-6.963, -3.022, 11.677], [-0.002, -0.002, 11.692], [-6.954, 0.004, 11.702], [-10.45, -12.081, 12.342], [-10.453, -9.045, 12.34], [-10.444, -6.044, 12.346], [-3.479, -6.043, 12.337], [-3.493, 0.006, 12.344], [-3.489, -3.017, 12.335], [-10.458, -10.574, 13.74], [-10.451, -7.542, 13.775], [-10.444, -4.526, 13.76], [-3.482, -4.522, 13.736], [-3.489, 1.51, 13.774], [-3.48, -1.514, 13.754], [-12.543, -10.541, 13.64], [-5.597, -10.562, 13.803], [-5.576, -7.56, 13.655], [-5.587, -4.535, 13.768], [-5.59, 1.519, 13.775], [-5.587, -1.528, 13.76], [-8.357, -10.559, 13.727], [-8.356, -7.566, 13.687], [-8.34, -4.535, 13.787], [-8.348, -1.525, 13.708], [-8.352, -13.56, 13.72], [-1.376, -1.494, 13.718], [-6.971, -12.062, 13.82], [-6.965, -9.059, 13.823], [-6.968, -6.055, 13.873], [-6.966, -3.029, 13.813], [-6.964, 3.048, 13.87], [-6.967, -0.012, 13.889], [-10.469, -12.069, 15.089], [-10.457, -9.082, 15.064], [-10.43, -6.015, 15.086], [-3.537, -6.01, 15.055], [-3.469, -0.023, 15.065], [-3.429, -3.024, 15.055], [-17.458, -11.244, 18.12], [-13.554, -11.306, 16.614], [-19.003, -15.345, 17.729], [-14.326, -15.164, 16.653], [-20.781, -18.88, 16.591], [-16.317, -18.733, 17.925], [-22.238, -22.703, 17.364], [-18.204, -22.608, 18.001], [-12.656, -13.831, 21.305], [-15.024, -10.35, 21.186], [-14.266, -17.536, 21.241], [-16.848, -14.179, 21.124], [-15.986, -21.363, 21.23], [-18.73, -17.966, 21.18], [-17.763, -25.27, 21.052], [-20.413, -21.684, 21.246], [-14.788, -12.925, 24.703], [-10.435, -12.548, 24.703], [-16.529, -16.699, 24.703], [-12.176, -16.321, 24.703], [-18.27, -20.472, 24.703], [-13.917, -20.094, 24.703], [-20.011, -24.245, 24.703], [-15.658, -23.868, 24.703], [-17.109, -11.919, 28.205], [-12.756, -11.542, 28.205], [-18.851, -15.692, 28.205], [-14.498, -15.315, 28.205], [-20.592, -19.466, 28.205], [-16.239, -19.088, 28.205], [-22.333, -23.239, 28.205], [-17.98, -22.862, 28.205]]}, "work_of_adhesion_is_capped": "The calculated work to part is larger than the metal's own work of cohesion, so the work of adhesion is the latter. The work to part is the interface's, and a margin of under about 0.1 J/m² doesn't settle which would break first.", "run_times": ["search of a film's placings with PET-MAD (140 atoms): 122 s on 16 vCPUs (AMD EPYC).", "r²SCAN+rVV10 relaxation of a slab, 5 runs (32 to 140 atoms): 26 to 627 s each on 16 vCPUs (AMD EPYC, Intel Xeon)."]}